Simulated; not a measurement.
{"formula": "MgV2O6", "space_group": "Amm2", "property": "spin–orbit splittings at the band edges", "method": {"name": "r²SCAN with spin–orbit coupling", "program": "dft", "known_error": "In our tests on 11 semiconductors with no atom heavier than tellurium, r²SCAN's split-off energies were typically 5% under the measured ones (in Carrier and Wei, arXiv:cond-mat/0403409), while its gaps are usually too narrow, and its spin splittings have had only one test against measurement (Sakano et al., arXiv:1205.3005)."}, "notes": ["The bands, and so the gap, were made self-consistent with spin–orbit coupling, with no atom moved.", "Coordinates of k are in the reciprocal axes of the conventional cell.", "The remaining notes are on the crystal's structure and ground state.", "In our tests on thirteen oxides of pentavalent V, the gap in r²SCAN was from 13% narrower than the measured one to 30% wider, and more often wider."], "caution": "The crystal's structure or ground state is in some doubt; see the notes after the results.", "values": {"r²SCAN_gap_without_the_coupling_eV": 2.36, "r²SCAN_gap_with_the_coupling_eV": 2.36, "valence_top_at": "zone-boundary point k = (0, 0, 1)", "conduction_bottom_at": "Γ", "valence_spin_splitting_meV": 0, "valence_spin_splitting_coefficient_α_eV_Å": "under 0.05", "conduction_spin_splitting_meV": 0, "conduction_spin_splitting_coefficient_α_eV_Å": "under 0.05"}, "structure": {"cell": {"a": 5.134, "b": 5.42, "c": 9.587}, "sites": [["Mg", "2a", 0, 0, 0], ["V", "2a", 0, 0, 0.3756], ["V", "2b", 0.5, 0, 0.4986], ["O", "2a", 0, 0, 0.205], ["O", "2b", 0.5, 0, 0.6624], ["O", "8f", 0.2426, 0.2228, 0.44]], "relaxed_in": "r²SCAN", "starting_structure": "a calculated one from the Materials Project"}, "ground_state": {"method": "r²SCAN", "program": "dft", "energy_above_hull_meV_per_atom": 81, "magnetic_order": "none"}, "notes_on_the_results": {"notes": ["Without the coupling, neither edge is a threefold level that lies clear of the other bands, so no split-off energy is given.", "Spins at the valence edge: the band's two branches lie within 1 meV of each other. Near the zone-boundary point k = (0, 0, 1) they have no splitting that is linear in k, or one with a coefficient under 0.05 eV Å. The fit gives about 0.010, which is too small to be resolved here.", "Spins at the conduction edge: the band's two branches lie within 1 meV of each other. Near Γ they have no splitting that is linear in k, or one with a coefficient under 0.05 eV Å. The fit gives about 0.006, which is too small to be resolved here.", "The remaining notes are on the crystal's structure and ground state.", "The crystal lies 81 meV per atom above another structure of this formula, one built by analogy with a form of NiV₂O₆, in space group C2/c.", "Another structure of this formula, a measured one (COD 1522587) in space group C2/m, lies 68 meV per atom below the crystal."]}, "run_times": {"this_property": ["r²SCAN+SOC single point with band energies (9 atoms, 72 k-points, with a search for the band edges over many further k-points): 16 s on 16 vCPUs (AMD EPYC)."]}}